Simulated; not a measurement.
{"material": "amorphous W₆₀Zr₂₆Ta₁₄", "family": "amorphous metals", "design": {"base": "W", "second": "Zr", "second_percent": 26, "third": "Ta", "third_percent": 14, "fourth": null, "fourth_percent": 0}, "nominal_atomic_percent": {"Ta": 14.0, "W": 60.0, "Zr": 26.0}, "method": "One cell of this glass, which learned potentials quenched from the melt and DFT then relaxed. One cell's values scatter about the glass's. So fast a quench leaves more disorder than a real glass has, and the composition may really crystallise or unmix. VASP then calculated the cells in r²SCAN at one k-point, without spin. A cell counts as relaxed if no force is over 0.15 eV/Å. For the moduli, our DFT code relaxed the atoms of this cell further, to a tolerance of 0.01 eV/Å, in r²SCAN at one k-point, at VASP's volume and with spin treated as in VASP. No atom moved by more than 0.02 Å. Our DFT code then relaxed the atoms again under each of six strains, at ±1%. A cell gives no moduli if an atom then moves by over 0.15 Å. One k-point is coarse for a metal, so a finer mesh could move the moduli either way. The moduli are Voigt's averages, an upper bound. Neighbours are counted within the mean of their solid-angle shells, and their means are over the atoms. The mean bond length averages each kind of bond's median. The formation energy is from the elements' crystals and molecules, whose runs had their own cutoff and k-meshes, with no correction.", "check_against_measurements": {"summary": "Against measurements on amorphous metals, this method's mean error, and its root-mean-square error in a change, were: density 3% high and 9% (31 cases); Young's modulus 9% low and 17% (58 cases, and 2 with no value). Over amorphous materials of all sorts, they were 1% high and 2% for 50 bond lengths, and 1% high and 13% for 53 coordination numbers. No formation energy or thermal conductivity was compared. Magnetisations were compared almost only for alloys rich in Fe, Co and Ni. The spins start parallel, so a dilute alloy can keep a moment here and really be no ferromagnet, as Co₄₅Y₅₅ did, with 0.12 T. Moduli for which DFT relaxed the atoms under strain, as here, weren't compared with measurements. In those that were, a learned potential proposed how the atoms shift, which relaxes them less fully, and so gives stiffer values. So this record's method is probably further below measured moduli, on average, than that comparison shows.", "properties": {"density": {"bar": "missed, with an error in a change of 9%, against a bar of 5.5% and 80% for predicting no change", "least_change_taken_as_resolved": "10%"}, "Young's modulus": {"bar": "unchecked", "least_change_taken_as_resolved": "22%"}}}, "atoms_in_the_cell": {"Ta": 14, "W": 60, "Zr": 26}, "density_g_per_cm3": 14.401, "youngs_modulus_gpa": 121.435, "mean_coordination": 12.74, "mean_bond_length_angstrom": 2.988, "formation_energy_ev_per_atom": 0.246, "bulk_modulus_gpa": 193.16, "shear_modulus_gpa": 43.518, "failures": [], "structure_from_the_learned_potential": {"cubic_cell_side_angstrom": 12.248, "positions_angstrom": {"Ta": [[1.029, 4.652, 8.644], [8.261, 3.731, 11.29], [1.0, 8.733, 5.851], [7.194, 11.278, 2.783], [5.556, 1.14, 10.99], [11.729, 9.227, 8.091], [2.115, 8.115, 3.552], [6.806, 0.444, 8.375], [7.222, 8.517, 11.052], [9.805, 4.629, 8.551], [10.297, 9.292, 10.607], [2.077, 7.574, 8.363], [2.431, 6.221, 6.109], [2.935, 10.634, 4.76]], "W": [[7.414, 11.914, 5.738], [5.271, 0.637, 1.612], [6.096, 10.802, 0.177], [4.901, 11.601, 6.763], [3.496, 11.3, 0.13], [7.534, 1.58, 3.645], [2.959, 1.835, 0.606], [9.609, 0.368, 2.05], [12.067, 7.305, 12.152], [2.829, 3.638, 5.872], [7.817, 5.941, 0.501], [7.803, 11.271, 10.462], [3.867, 8.987, 6.737], [0.943, 11.618, 0.03], [4.223, 1.448, 8.489], [7.286, 4.999, 7.031], [5.072, 3.824, 10.826], [6.894, 3.13, 8.899], [11.708, 7.84, 2.685], [9.532, 7.893, 0.884], [11.951, 11.166, 6.331], [0.854, 3.929, 0.315], [9.735, 5.326, 5.789], [2.693, 0.202, 2.683], [5.134, 0.063, 4.157], [4.691, 7.821, 9.529], [4.35, 8.783, 11.915], [11.876, 6.464, 7.038], [4.656, 7.689, 4.34], [11.326, 4.388, 10.74], [3.188, 1.121, 5.513], [5.508, 7.087, 7.172], [11.881, 6.935, 9.594], [10.458, 12.114, 11.441], [5.349, 6.274, 11.936], [2.601, 3.177, 10.541], [3.86, 7.229, 1.67], [7.619, 4.132, 4.524], [1.352, 6.053, 1.767], [10.626, 8.006, 5.301], [1.764, 8.974, 1.011], [10.272, 2.432, 0.272], [5.967, 3.218, 0.859], [9.113, 9.907, 6.004], [4.387, 10.058, 2.402], [8.328, 3.488, 1.956], [8.905, 1.592, 9.959], [8.674, 10.397, 0.561], [12.218, 11.652, 9.413], [11.338, 9.977, 0.852], [5.138, 5.139, 5.387], [6.015, 9.779, 4.92], [0.003, 5.889, 4.317], [9.579, 6.456, 10.862], [9.264, 6.222, 3.239], [2.59, 0.343, 10.266], [7.765, 0.935, 0.437], [3.161, 5.445, 3.647], [0.721, 0.886, 4.992], [3.545, 4.5, 1.059]], "Zr": [[7.57, 7.296, 5.109], [6.981, 5.941, 9.597], [8.729, 2.415, 6.601], [4.739, 10.701, 9.654], [2.474, 6.303, 11.137], [12.13, 3.686, 6.054], [2.154, 11.053, 7.699], [10.418, 3.153, 3.672], [1.523, 9.447, 10.558], [5.747, 2.343, 6.235], [1.63, 1.837, 7.87], [10.128, 0.279, 4.851], [4.628, 2.835, 3.373], [9.161, 7.571, 8.021], [11.124, 1.617, 7.955], [10.731, 5.142, 1.316], [9.375, 9.536, 3.277], [0.239, 1.85, 10.807], [6.845, 9.587, 7.897], [1.531, 3.216, 3.194], [0.174, 10.657, 3.409], [0.016, 1.201, 1.804], [9.506, 11.374, 8.253], [6.047, 5.558, 2.651], [4.173, 4.705, 8.312], [6.703, 8.373, 1.896]]}}, "structure_relaxed_by_dft": {"cubic_cell_side_angstrom": 12.248, "positions_angstrom": {"Ta": [[0.977, 4.569, 8.806], [8.206, 3.68, 11.296], [0.992, 8.732, 5.869], [7.285, 11.28, 2.927], [5.727, 1.182, 11.041], [11.688, 9.166, 8.057], [2.113, 8.142, 3.551], [6.787, 0.441, 8.39], [7.14, 8.541, 11.081], [9.721, 4.519, 8.53], [10.188, 9.225, 10.515], [2.032, 7.571, 8.431], [2.541, 6.361, 6.148], [2.908, 10.638, 4.849]], "W": [[7.329, 11.939, 5.774], [5.308, 0.645, 1.68], [6.067, 10.827, 0.271], [4.781, 11.682, 6.857], [3.452, 11.348, 0.209], [7.5, 1.626, 3.611], [3.037, 1.816, 0.589], [9.995, 12.21, 1.853], [12.048, 7.328, 12.106], [2.761, 3.772, 5.824], [7.781, 5.952, 0.449], [7.774, 11.273, 10.461], [3.859, 9.07, 6.869], [0.884, 11.664, 0.176], [4.234, 1.568, 8.693], [7.285, 5.018, 7.014], [5.188, 3.865, 10.883], [6.885, 3.129, 8.85], [11.727, 7.806, 2.673], [9.511, 7.825, 0.875], [11.804, 11.067, 6.246], [1.005, 4.051, 0.083], [9.743, 5.3, 5.771], [2.707, 0.174, 2.758], [5.101, 0.101, 4.233], [4.681, 7.816, 9.439], [4.313, 8.843, 11.942], [11.917, 6.348, 6.99], [4.656, 7.682, 4.351], [11.186, 4.305, 10.759], [3.028, 1.21, 5.47], [5.584, 7.163, 7.084], [11.886, 6.889, 9.566], [10.395, 12.028, 11.304], [5.331, 6.328, 11.925], [2.773, 3.15, 10.52], [3.853, 7.249, 1.679], [7.597, 4.128, 4.508], [1.35, 6.083, 1.74], [10.671, 7.98, 5.324], [1.74, 8.984, 1.003], [10.215, 2.355, 0.213], [6.08, 3.172, 0.929], [9.056, 9.922, 5.895], [4.375, 10.083, 2.492], [8.428, 3.526, 1.907], [8.925, 1.607, 9.888], [8.636, 10.317, 0.546], [12.187, 11.579, 9.445], [11.323, 9.861, 0.726], [5.13, 5.162, 5.379], [5.929, 9.8, 5.0], [0.121, 5.82, 4.326], [9.594, 6.4, 10.821], [9.367, 6.234, 3.234], [2.6, 0.301, 10.307], [7.889, 0.844, 0.513], [3.153, 5.46, 3.612], [0.552, 0.852, 4.991], [3.55, 4.483, 1.046]], "Zr": [[7.593, 7.31, 5.046], [6.993, 5.972, 9.57], [8.739, 2.364, 6.587], [4.744, 10.718, 9.729], [2.493, 6.39, 11.146], [12.093, 3.579, 6.103], [2.053, 11.121, 7.719], [10.432, 3.225, 3.727], [1.485, 9.504, 10.546], [5.681, 2.378, 6.253], [1.703, 1.914, 7.852], [9.967, 0.287, 4.69], [4.606, 2.85, 3.393], [9.172, 7.504, 7.91], [11.19, 1.552, 8.025], [10.822, 5.089, 1.312], [9.475, 9.508, 3.232], [0.287, 1.835, 10.793], [6.875, 9.597, 7.963], [1.515, 3.203, 3.238], [0.153, 10.708, 3.297], [0.098, 1.467, 1.787], [9.491, 11.399, 8.167], [6.047, 5.545, 2.662], [4.171, 4.788, 8.354], [6.683, 8.402, 1.94]]}}, "run_times": ["tight r²SCAN relaxation in our DFT code, 6 runs (100 atoms): 29 to 51 s each on 16 vCPUs (AMD EPYC, Intel Xeon).", "r²SCAN relaxations in our DFT code at a strain of each sign, 19 runs (100 atoms): 55 to 170 s each on 16 vCPUs (AMD EPYC, Intel Xeon)."]}